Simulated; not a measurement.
{"formula": "Pd7InSb2As2", "space_group": "I4/mmm", "property": "Bader charges", "method": {"name": "r²SCAN, with Bader's analysis of the density", "program": "our DFT code", "known_error": "In our tests on over 100 crystals, our DFT code's and VASP's mean charges of an element differed by 0.01 e in the median, and by about 0.3 e at most, in perchlorates, where our DFT code's match a calculation with all the electrons."}, "notes": ["Sites are numbered by element in the order of the structure's list, and are given only where an element's atoms differ by 0.05 e or more.", "A Bader charge is not an oxidation state: in a salt it's usually smaller, and in an alloy it also counts how the atoms share the space.", "Our own script averages the atoms' charges, and gives any maximum of the density on a bond between two like atoms of a non-metal or metalloid to those atoms.", "Electrons between the atoms, as in an electride, count as an atom's unless the density has a maximum there.", "The values leave out spin–orbit coupling."], "structure": {"cell": {"a": 3.906, "c": 30.44}, "sites": [["Pd", "2a", 0, 0, 0], ["Pd", "4e", 0, 0, 0.1983], ["Pd", "8g", 0, 0.5, 0.0692], ["In", "2b", 0, 0, 0.5], ["Sb", "4e", 0, 0, 0.2862], ["As", "4e", 0, 0, 0.1172]], "relaxed_in": "r²SCAN", "starting_structure": "a calculated one from the Alexandria database"}, "values": {"mean_charges_e": {"Pd": -0.28, "In": 0.82, "Sb": 0.41, "As": 0.15}, "charges_of_unlike_sites_e": {"Pd1": -0.38, "Pd2": -0.39, "Pd3": -0.2}, "mean_basin_volumes_Å3": {"Pd": 18.1, "In": 14.6, "Sb": 24.8, "As": 20.7}}, "ground_state": {"method": "r²SCAN", "program": "our DFT code", "energy_above_hull_meV_per_atom": 70, "magnetic_order": "none"}, "run_times": {"this_property": ["Our DFT code, r²SCAN single point with Bader charges (12 atoms, 400 k-points): 30 s on 4 vCPUs (AMD EPYC)."]}}